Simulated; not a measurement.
{"material": "amorphous SiO₂/largely crystalline HfO₂ with an oxide layer of 75% Ho and 25% Ti", "family": "dipole layers between amorphous silica and largely crystalline hafnia", "design": {"dopant": "Ti", "codopant": "Ho", "share": 75}, "added_cations_1e14_per_cm2": {"Ho": 5.44, "Ti": 1.81}, "method": "Learned potentials made this structure. NEP89 quenched the two films, and PET-MAD relaxed them, and then, with every mass set to 25 u, melted the middle of the stack at 5000 K, held it at 3200 K for 4.5 ps, cooled it to 1400 K in 9 ps and then to 100 K, and relaxed it. r²SCAN in our DFT code at 500 eV (PAW, Γ point, dipole correction) then relaxed it for up to 12 steps, towards 0.12 eV/Å. Atoms tagged 0 stayed where the potentials put them, and those tagged 2 moved as one body. The undoped stacks' and crystalline oxides' values were calculated beforehand in our DFT code, with the same PAW files. A threshold shift is the vacuum step of a blank, which is the same stack with a layer of HfO₂, less this stack's. The learned potential is poor for open 4f shells, so it melted Y in place of Ho, and only the DFT relaxation tells the two apart. There Ho is trivalent, with its 4f electrons held in the core, so their levels are left out of the gap.", "check_against_measurements": "This method missed its check: for six elements, differences between mean shifts were 0.32 V off, where 0.25 was allowed and predicting no change gives 0.44. That supports a large change's direction, and not its size. The other quantities are unchecked. No measured shift was compared for Ho. Measured with Ti alone, in other stacks: about +0.25 V for 1 nm of its oxide (Maeng et al., Applied Physics Letters 96, 082905, 2010).", "limits": "There is no silicon channel, gate metal or fixed charge, and the layer was put at the interface by hand. The potentials have no explicit long-range electrostatics. PET-MAD's energies favour large dipoles more than r²SCAN's do, so it probably exaggerates differences between layers. The slab's free faces can set its gap. The melt's height is fixed by an assumed volume for each oxide, which the added thickness mostly repeats.", "note": "This is one small glass. Its step scatters from glass to glass by 0.6 to 1.2 V, depending on the layer, so only the mean of many is a prediction. A state's shares are as our DFT code divides it among the atoms, and another division would give other shares.", "caution": "Some of these results are doubtful; see the notes after them.", "zero_of_the_shifts": "The blank only adds HfO₂ to HfO₂, which should shift nothing, yet its vacuum step lies 0.26 ± 0.05 V from that of the stack with no layer, for an unknown cause. So the zero of these shifts is unsure by about that much, and those from the blank were mostly more negative than the measured ones. This layer's mean shift is negative from the blank and positive from the stack with no layer, so the calculation doesn't show which way it moves a threshold.", "threshold_shift_of_all_cells_V": {"mean": -0.199, "standard_error": 0.074, "cells": 127, "mean_from_the_stack_with_no_layer": 0.061}, "r2SCAN": {"vacuum_step_hafnia_less_silica_eV": -1.72, "slab_gap_eV": 3.562, "highest_filled_state_shares": {"Si": 0.0, "O": 0.95, "Hf": 0.04, "Ho": 0.01, "Ti": 0.0}, "lowest_empty_state_shares": {"Si": 0.0, "O": 0.21, "Hf": 0.05, "Ho": 0.01, "Ti": 0.73}, "threshold_shift_V": 0.327, "largest_force_left_eV_per_angstrom": 0.638, "dopants": {"Ho": {"effective_coordination_number": 5.04, "oxygen_bond_angstrom": 2.237, "share_of_its_oxygens_on_Si": 0.32, "share_of_its_oxygens_on_Hf": 0.68}, "Ti": {"effective_coordination_number": 4.16, "oxygen_bond_angstrom": 1.855, "share_of_its_oxygens_on_Si": 0.25, "share_of_its_oxygens_on_Hf": 0.62}}, "Si_O_Si_bridges": 42, "oxygens_on_one_Si": 13, "O_O_bonds": 0}, "structure_from_the_learned_potentials": {"cell_angstrom": [10.5, 10.5, 29.0], "elements": "Si O O O O O O O O O Si Si O Si O O O O O Si O O Si Si Si O O Si O O O O O Si Si Si Si O O O Si O Si O O Si O Si O O O O O O O Si Si O O Si O Si Si O O Si O O O O O Si Hf Hf O Hf Hf O O O Hf O Hf O O O O O O O O O O O Hf Hf O O O O O O O O O O O Hf O O O Hf O Hf Hf O Hf O O Hf O Hf Hf O O Hf O O Hf O O Hf Hf O Hf O O O Hf O Hf O O Hf O O O O O O Ho Ho Ti O O O Ho Ho O Ho Ti O Ho O O", "tags": "010010000000111110100001100110100011110101010110101010110010011000011110111212122212222222211122112221121221121212111212122211122111212111121221111111111111111111111", "positions_angstrom": [[1.001, 0.464, 6.274], [0.863, 9.257, 10.029], [0.733, 9.462, 5.647], [10.414, 1.648, 5.932], [2.709, 8.728, 12.006], [9.079, 9.995, 8.611], [3.467, 5.588, 7.486], [7.79, 6.24, 5.286], [2.524, 7.428, 5.66], [0.857, 7.606, 7.598], [3.625, 1.691, 6.737], [9.263, 5.832, 5.868], [8.826, 1.224, 12.282], [3.931, 8.531, 13.061], [6.254, 1.464, 12.385], [7.681, 3.69, 12.557], [3.216, 6.923, 19.563], [1.061, 4.887, 7.835], [0.482, 2.587, 12.318], [0.24, 6.236, 8.228], [2.949, 3.075, 7.224], [9.174, 3.035, 7.965], [0.988, 7.881, 5.996], [10.487, 6.22, 11.506], [4.016, 3.386, 10.676], [4.939, 6.402, 5.337], [7.831, 2.153, 5.908], [10.362, 1.204, 11.787], [0.063, 6.317, 9.857], [4.55, 7.909, 7.418], [4.586, 1.935, 10.119], [6.599, 3.22, 7.965], [0.977, 0.293, 7.879], [2.572, 4.368, 8.098], [7.593, 2.226, 11.856], [0.088, 10.398, 9.157], [1.63, 3.701, 12.611], [7.237, 9.077, 10.488], [10.41, 6.859, 5.276], [4.31, 9.993, 13.632], [3.802, 6.824, 6.453], [7.711, 2.36, 10.227], [9.294, 2.764, 6.342], [7.988, 4.836, 9.585], [5.089, 1.95, 6.07], [5.667, 8.612, 10.689], [2.965, 4.059, 9.608], [7.906, 3.385, 8.942], [3.018, 3.183, 11.963], [3.947, 0.714, 7.971], [0.119, 0.227, 17.437], [9.305, 6.053, 7.492], [10.457, 1.161, 10.165], [6.349, 5.993, 7.447], [1.676, 3.792, 14.24], [1.509, 10.388, 16.612], [7.565, 9.588, 8.941], [6.233, 4.165, 5.511], [0.373, 7.697, 12.081], [6.339, 5.727, 5.841], [6.504, 0.295, 8.716], [4.96, 0.624, 9.234], [1.164, 9.021, 11.623], [2.498, 0.951, 5.826], [7.126, 8.416, 7.922], [6.422, 2.822, 6.378], [9.533, 4.225, 5.616], [1.096, 5.117, 12.007], [5.658, 7.221, 9.773], [5.214, 4.352, 11.032], [4.68, 9.77, 10.144], [5.906, 7.376, 8.153], [1.695, 8.292, 19.593], [8.715, 7.762, 19.586], [6.198, 4.035, 17.986], [8.884, 7.093, 23.296], [8.846, 3.521, 19.545], [1.88, 8.347, 21.711], [4.046, 2.24, 14.426], [1.883, 0.372, 21.906], [3.633, 9.759, 22.195], [5.382, 8.347, 21.713], [3.922, 0.249, 18.448], [0.136, 5.943, 23.719], [3.633, 3.136, 23.666], [8.883, 5.62, 21.909], [0.133, 8.383, 23.668], [5.381, 3.097, 21.71], [7.129, 3.135, 23.665], [7.132, 8.386, 23.671], [3.634, 0.696, 23.72], [2.153, 6.057, 17.188], [10.093, 5.868, 15.89], [0.201, 4.43, 20.019], [3.633, 4.508, 22.195], [0.133, 9.758, 22.198], [8.768, 8.93, 17.985], [3.796, 4.132, 19.677], [0.134, 3.135, 23.664], [7.132, 0.696, 23.724], [1.883, 3.098, 21.71], [7.107, 4.346, 20.207], [10.309, 1.827, 19.675], [3.634, 5.945, 23.722], [3.907, 3.865, 16.627], [8.882, 8.347, 21.713], [5.385, 0.372, 21.906], [2.591, 2.687, 15.639], [3.725, 9.454, 20.089], [5.382, 5.622, 21.906], [1.36, 8.985, 15.744], [7.132, 9.758, 22.199], [2.258, 9.353, 17.96], [1.884, 7.092, 23.293], [4.968, 7.836, 19.496], [6.221, 0.775, 15.295], [9.553, 0.975, 15.731], [8.882, 0.371, 21.91], [9.078, 5.895, 12.252], [5.384, 1.843, 23.293], [7.619, 1.904, 19.59], [8.883, 1.844, 23.295], [5.382, 7.093, 23.296], [7.131, 5.946, 23.72], [4.834, 6.372, 17.597], [6.931, 5.915, 17.333], [5.006, 9.02, 17.779], [0.134, 0.696, 23.72], [1.884, 1.845, 23.293], [3.073, 1.534, 19.64], [0.26, 7.139, 18.817], [5.686, 2.952, 19.559], [7.131, 4.509, 22.195], [8.15, 0.923, 17.251], [0.134, 4.509, 22.194], [7.42, 7.51, 16.228], [7.544, 9.619, 20.051], [10.49, 9.48, 20.081], [0.154, 5.232, 17.703], [1.886, 5.623, 21.903], [8.971, 0.331, 19.106], [3.629, 8.386, 23.665], [8.882, 3.097, 21.711], [1.56, 2.774, 19.626], [8.716, 5.884, 18.442], [3.718, 7.561, 14.303], [1.063, 1.152, 15.396], [5.451, 1.466, 18.157], [5.268, 8.064, 12.152], [6.8, 7.101, 19.315], [7.005, 5.432, 11.265], [3.261, 7.746, 16.359], [3.508, 4.987, 17.956], [2.935, 0.81, 16.751], [7.245, 4.769, 15.687], [9.408, 3.577, 17.642], [6.846, 2.665, 16.421], [9.766, 8.049, 16.151], [1.654, 3.635, 17.801], [8.908, 4.568, 14.31], [5.214, 1.023, 13.823], [8.672, 2.557, 15.025], [6.947, 9.599, 16.606], [8.834, 9.74, 15.193], [0.616, 10.374, 12.365]]}, "structure_after_r2SCAN": {"cell_angstrom": [10.5, 10.5, 29.0], "elements": "Si O O O O O O O O O Si Si O Si O O O O O Si O O Si Si Si O O Si O O O O O Si Si Si Si O O O Si O Si O O Si O Si O O O O O O O Si Si O O Si O Si Si O O Si O O O O O Si Hf Hf O Hf Hf O O O Hf O Hf O O O O O O O O O O O Hf Hf O O O O O O O O O O O Hf O O O Hf O Hf Hf O Hf O O Hf O Hf Hf O O Hf O O Hf O O Hf Hf O Hf O O O Hf O Hf O O Hf O O O O O O Ho Ho Ti O O O Ho Ho O Ho Ti O Ho O O", "tags": "010010000000111110100001100110100011110101010110101010110010011000011110111212122212222222211122112221121221121212111212122211122111212111121221111111111111111111111", "positions_angstrom": [[1.001, 0.464, 6.274], [0.808, 9.226, 10.005], [0.733, 9.462, 5.647], [10.414, 1.648, 5.932], [2.725, 8.676, 11.858], [9.079, 9.995, 8.611], [3.467, 5.588, 7.486], [7.79, 6.24, 5.286], [2.524, 7.428, 5.66], [0.857, 7.606, 7.598], [3.625, 1.691, 6.737], [9.263, 5.832, 5.868], [8.876, 1.184, 12.22], [3.905, 8.46, 12.954], [6.302, 1.3, 12.213], [7.67, 3.621, 12.439], [3.721, 6.943, 19.073], [1.061, 4.887, 7.835], [0.472, 2.618, 12.349], [0.24, 6.236, 8.228], [2.949, 3.075, 7.224], [9.174, 3.035, 7.965], [0.988, 7.881, 5.996], [10.509, 6.233, 11.478], [4.027, 3.371, 10.639], [4.939, 6.402, 5.337], [7.831, 2.153, 5.908], [10.414, 1.209, 11.771], [0.098, 6.334, 9.852], [4.55, 7.909, 7.418], [4.623, 1.952, 10.078], [6.599, 3.22, 7.965], [0.977, 0.293, 7.879], [2.572, 4.368, 8.098], [7.626, 2.143, 11.768], [0.082, 10.406, 9.148], [1.685, 3.694, 12.564], [7.26, 9.075, 10.48], [10.41, 6.859, 5.276], [4.165, 9.882, 13.697], [3.802, 6.824, 6.453], [7.757, 2.29, 10.152], [9.294, 2.764, 6.342], [7.957, 4.821, 9.618], [5.089, 1.95, 6.07], [5.692, 8.626, 10.661], [2.966, 4.073, 9.608], [7.906, 3.385, 8.942], [3.01, 3.075, 11.893], [3.947, 0.714, 7.971], [0.559, 0.375, 17.19], [9.305, 6.053, 7.492], [10.531, 1.181, 10.151], [6.349, 5.993, 7.447], [1.92, 3.812, 14.158], [1.837, 10.474, 16.243], [7.565, 9.588, 8.941], [6.233, 4.165, 5.511], [0.362, 7.711, 12.108], [6.339, 5.727, 5.841], [6.504, 0.295, 8.716], [4.968, 0.623, 9.219], [1.172, 9.017, 11.578], [2.498, 0.951, 5.826], [7.126, 8.416, 7.922], [6.422, 2.822, 6.378], [9.533, 4.225, 5.616], [1.09, 5.114, 12.018], [5.654, 7.226, 9.768], [5.188, 4.359, 11.05], [4.691, 9.781, 10.137], [5.906, 7.376, 8.153], [2.149, 8.282, 19.178], [9.233, 7.73, 19.131], [6.975, 3.939, 17.522], [9.382, 7.124, 22.838], [9.286, 3.563, 19.024], [2.378, 8.378, 21.254], [4.603, 2.342, 14.359], [2.381, 0.403, 21.449], [4.13, 9.79, 21.738], [5.88, 8.378, 21.256], [4.339, 0.273, 18.036], [0.634, 5.974, 23.262], [4.13, 3.167, 23.209], [9.381, 5.651, 21.452], [0.631, 8.414, 23.211], [5.879, 3.127, 21.252], [7.627, 3.166, 23.208], [7.63, 8.416, 23.213], [4.132, 0.727, 23.262], [2.574, 6.113, 16.812], [10.386, 5.913, 15.483], [0.668, 4.431, 19.559], [4.131, 4.539, 21.738], [0.631, 9.789, 21.74], [9.369, 8.874, 17.539], [4.33, 4.196, 19.255], [0.631, 3.166, 23.207], [7.63, 0.727, 23.267], [2.381, 3.129, 21.253], [7.589, 4.426, 19.768], [10.748, 1.868, 19.325], [4.131, 5.976, 23.265], [4.486, 3.922, 16.334], [9.38, 8.378, 21.256], [5.883, 0.402, 21.448], [2.951, 2.766, 15.489], [4.214, 9.473, 19.659], [5.88, 5.653, 21.449], [1.681, 9.064, 15.397], [7.63, 9.789, 21.742], [2.67, 9.381, 17.568], [2.382, 7.123, 22.836], [5.469, 7.872, 19.091], [6.471, 0.57, 14.99], [9.837, 1.251, 15.596], [9.38, 0.402, 21.453], [9.082, 5.887, 12.162], [5.881, 1.874, 22.836], [8.057, 1.931, 19.299], [9.38, 1.874, 22.838], [5.88, 7.124, 22.838], [7.629, 5.977, 23.262], [5.326, 6.368, 17.177], [7.382, 5.944, 16.899], [5.426, 9.037, 17.372], [0.631, 0.726, 23.263], [2.382, 1.876, 22.836], [3.497, 1.552, 19.23], [0.732, 7.05, 18.565], [6.256, 2.952, 19.107], [7.629, 4.54, 21.737], [8.508, 0.914, 17.054], [0.632, 4.539, 21.737], [7.899, 7.567, 15.829], [8.008, 9.593, 19.585], [10.998, 9.493, 19.656], [0.599, 5.276, 17.231], [2.383, 5.654, 21.446], [9.458, 0.335, 18.771], [4.127, 8.417, 23.208], [9.38, 3.128, 21.254], [1.981, 2.777, 19.202], [9.188, 5.776, 18.042], [3.722, 7.309, 14.03], [1.385, 1.271, 15.113], [5.82, 1.535, 17.679], [5.318, 8.127, 12.134], [7.297, 7.146, 18.79], [6.981, 5.393, 11.304], [3.638, 7.835, 16.05], [3.968, 5.087, 17.625], [3.286, 0.861, 16.396], [7.316, 4.908, 15.111], [10.058, 3.498, 17.146], [6.646, 2.805, 15.73], [10.104, 8.148, 15.499], [2.199, 3.648, 17.356], [9.1, 4.569, 14.054], [5.314, 0.812, 13.673], [8.713, 2.618, 14.806], [7.422, 9.637, 16.357], [9.226, 10.009, 14.927], [0.71, 10.394, 12.326]]}, "notes_on_the_results": {"known_limit": "Where our DFT code holds a lanthanide's 4f shell in the core, it uses pslibrary's PAW files with an added f projector. That projector was set by agreement with VASP, so a repeat in VASP isn't wholly independent. "}, "run_times": ["melt and quench of 2 cells with the learned potential PET-MAD, 64 runs (165 atoms): 2,099 to 6,058 s each on 4 vCPUs (AMD EPYC, Intel Xeon).", "r²SCAN relaxation in our DFT code, 128 runs (165 atoms): 140 to 911 s each on 16 vCPUs (AMD EPYC, Intel Xeon).", "HSE06 single point in our DFT code, 4 runs (165 atoms): 481 to 736 s each on 16 vCPUs (AMD EPYC)."]}